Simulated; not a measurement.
{"step": "IrF* → Ir* + F*", "face": "Ir(111)", "about": "Part of a network of reactions for the thermal atomic layer deposition of Ir on itself. The slab was cut from the crystal at rev-vdW-DF2's lattice (a = 3.859 Å), and is 11.1 Å thick, with its lowest 67% of atoms held. In rev-vdW-DF2's tests of this slab with Cl, CO and an adatom, a finer k-mesh than the energies' moved an energy of adsorption by up to 0.02 eV (1.0%), a wider cell (where the site was the same) by 0.05 eV (2.3%), and more held layers by 0.06 eV (2.9%), where the percentages are of those energies' mean size.", "method": "Plane-wave PAW DFT in our DFT code. rev-vdW-DF2 made the structures and vibrations, from starts that learned potentials proposed, and r²SCAN+rVV10, optB88-vdW and RPBE are single points on those structures. optB88-vdW is close kin to rev-vdW-DF2, so their agreement shows little, and RPBE has no dispersion, so it binds large fragments too weakly. A star marks what is adsorbed. Each fragment is alone in its cell on a clean face, where a film that grows is crowded and rough. Energies are electronic, with no zero-point energy unless they say so. The slab is Ir96, with its lowest 64 atoms held, in a cell of 1.03 nm² by 27.5 Å, with a dipole correction. Its k-mesh is 2×2 shifted for structures and 3×3 shifted for energies, which are extrapolated from a Gaussian smearing of 0.2 eV. Each energy had a search for lower electronic states. rev-vdW-DF2's also tested for a magnet, and the other methods have spin only where it found one. Wavenumbers are with the slab held still, so by the reduced mass the stretch of a bond to one of its atoms is too low, by up to about half where that atom is much the lighter. Reactants and products are each at their lowest found, and apart, from runs that aren't among those timed here. Atoms count as bonded within 1.22 times the sum of their covalent radii plus 0.1 Å, and hollows of different stacking aren't told apart.", "search": "The learned potential PET-MAD began 18 scans and 40 guesses with the bonds half made, and refined the lowest, which it also tried at 24 other places. DFT tried 2 of the lowest paths, and a lower one may exist. Moves between sites and conformers are taken to be faster than the step. One calculator jumped between all these structures, which is the likely cause of any warning on its trajectory's energy.", "known_errors": ["Against 15 barriers of small molecules on Ru, Rh, Ir and NiAl, derived from measurements (three are those of functionals that match molecular beams, one of them RPBE), the mean absolute error was 0.41 eV (46% of the mean size) in rev-vdW-DF2, 0.50 (55%) in r²SCAN+rVV10, 0.35 (39%) in optB88-vdW and 0.16 (18%) in RPBE. On average rev-vdW-DF2 put the 7 from the gas 0.56 eV (77%) too low, the 5 splittings on the surface 0.29 eV (31%) too low and the 3 recombinations 0.28 eV (22%) too high. In rev-vdW-DF2, 29 differences between them of over 0.2 eV (0.87 on average) were 58% off, and 86% had the right sign. So rev-vdW-DF2 missed our pass mark (0.2 eV and 25%, with differences under 50% off and 85% right in sign). RPBE met it. Trends between faces are barely tested. No measured case had a halogen, a precursor or a large ligand, or was on Mo or a silicide.", "In all 26 whole reactions that were checked against tabulated enthalpies (of metal halides, carbonyls and RuO₄), all four methods put the way from the gaseous precursor to the film too far uphill, by a mean 1.6 to 1.9 eV a molecule (47% to 57% of the mean size). Their spread doesn't show this error, and how it's shared among the steps is unknown.", "A random 162 steps were searched again on PET-MAD alone, about three times as hard and from another seed. In rev-vdW-DF2 its top was over 0.1 eV lower (about 14% of a typical barrier) in 24, and that much higher in 11. Only 10 of the lower ones were converged saddles that lead to the products, and those were at most 0.5 eV lower.", "As a test of the program alone, VASP made r²SCAN+rVV10 single points on the same structures for 1099 steps of smaller fragments without spin. Its barriers differed from our DFT code's by a mean 0.004 eV (0.6% of their mean size), and by at most 0.03."], "outcome": "The top is a saddle that was converged on DFT's forces, with a negative curvature along its mode. DFT relaxations from its two sides gave the structures before and after it. Those could stop at 0.05 eV/Å, so either may be a shelf and no true minimum.", "top_above_the_reactants_eV": {"rev-vdW-DF2": 1.37, "r²SCAN+rVV10": 1.42, "optB88-vdW": 1.29, "RPBE": 1.5, "range": "0.21 eV, 15% of their mean size (0.13 eV without RPBE)"}, "reaction_energy_eV": {"rev-vdW-DF2": 1.38, "r²SCAN+rVV10": 1.44, "optB88-vdW": 1.34, "RPBE": 1.51, "range": "0.17 eV, 12% of their mean size (0.10 eV without RPBE)", "signs": "agree"}, "rates": {"about": "By transition-state theory, at kT/h over the highest in free energy of the top and the two sides, with no tunnelling, diffusion or count of equivalent paths. Where two fragments meet, a constant is per site, and is to be multiplied by both coverages. The adsorbate's atoms vibrate harmonically on a rigid slab, with imaginary modes and those under 50 cm⁻¹ raised to that, which understates the entropy of what is loosely bound.", "°C": [200, 300, 400], "forward": {"rev-vdW-DF2_zero_point_change_to_the_top_eV": -0.02, "rev-vdW-DF2_prefactor_over_the_top_at_300_°C_per_s": "2.7e+12", "log10_rate_constant_per_s": {"rev-vdW-DF2": [-1.9, 0.6, 2.4], "r²SCAN+rVV10": [-2.5, 0.1, 2.0], "optB88-vdW": [-1.3, 1.3, 2.9], "RPBE": [-3.3, -0.6, 1.4], "range": [2.0, 1.9, 1.5], "range_without_RPBE": [1.2, 1.2, 0.9]}}, "backward": {"rev-vdW-DF2_zero_point_change_to_the_top_eV": -0.01, "rev-vdW-DF2_prefactor_over_the_top_at_300_°C_per_s": "3.3e+12", "log10_rate_constant_per_s": {"rev-vdW-DF2": [12.8, 12.8, 12.8], "r²SCAN+rVV10": [12.8, 12.8, 12.8], "optB88-vdW": [13.0, 13.0, 13.0], "RPBE": [12.8, 12.8, 12.8], "range": [0.2, 0.2, 0.2], "range_without_RPBE": [0.2, 0.2, 0.2]}}}, "in_rev-vdW-DF2": {"apart": {"IrF*": "Ir to 3 Ir", "Ir*": "Ir to 3 Ir", "F*": "F to 1 Ir"}, "along_the_path": {"before": {"eV_against_the_top_on_the_structures_mesh": -1.23, "parting_Ir1–F2_Å": 1.88, "bonded": "Ir to 3 Ir"}, "top": {"eV_against_the_top_on_the_structures_mesh": 0.0, "parting_Ir1–F2_Å": 2.14, "bonded": "Ir to 3 Ir; F to 1 Ir"}, "after": {"eV_against_the_top_on_the_structures_mesh": -0.04, "parting_Ir1–F2_Å": 2.98, "bonded": "Ir to 3 Ir; F to 1 Ir"}}, "at_the_top": {"bonds_to_the_slab_Å": {"Ir1–Ir(s)": [2.43, 2.43, 2.55], "F2–Ir(s)": [2.34]}, "own_bonds_Å": {"Ir1–F2": 2.14}, "bader_charge_e": -0.36, "bader_charges_e": {"Ir1": 0.25, "F2": -0.61}, "work_function_eV": {"clean": 5.75, "with_it": 5.64}, "d_band_centre_of_the_bonded_atoms_when_clean_eV": -2.13, "largest_move_of_a_slab_atom_Å": 0.21, "wavenumbers_cm-1": "100i 66 98 149 164 335", "structure_Å": "Ir1 0.00 0.00 1.89; F2 1.82 -1.05 2.29; Ir(s) -0.33 -1.53 0.04; Ir(s) -1.66 0.96 0.21; Ir(s) 1.16 1.05 0.03; Ir(s) 2.45 -1.42 0.07"}}, "notes": ["In optB88-vdW the top lies below the reactants or the products, so the barrier is only the rise to the higher of those."], "run_times": ["a search for a fragment's poses with the learned potential PET-MAD (98 atoms): 135 s on 16 vCPUs (AMD EPYC).", "a search for a step's saddles with the learned potential PET-MAD (98 atoms): 898 s on 16 vCPUs (AMD EPYC).", "rev-vdW-DF2 search for a saddle and its ends in our DFT code, with the learned potential PET-MAD choosing the steps (98 atoms): 819 s on 16 vCPUs (AMD EPYC).", "rev-vdW-DF2 relaxation of a slab in our DFT code (96 atoms): 58 s on 16 vCPUs (AMD EPYC).", "rev-vdW-DF2 single point on a slab in our DFT code, with a search for lower electronic states, 3 runs (96 to 98 atoms): 30 to 457 s each on 16 vCPUs (AMD EPYC).", "r²SCAN+rVV10 single point on a slab in our DFT code, with a search for lower electronic states, 2 runs (96 to 98 atoms): 199 to 206 s each on 16 vCPUs (AMD EPYC).", "optB88-vdW single point on a slab in our DFT code, with a search for lower electronic states, 2 runs (96 to 98 atoms): 52 to 62 s each on 16 vCPUs (AMD EPYC).", "RPBE single point on a slab in our DFT code, with a search for lower electronic states, 2 runs (96 to 98 atoms): 39 to 45 s each on 16 vCPUs (AMD EPYC).", "rev-vdW-DF2 force constants of an adsorbate by finite differences in our DFT code (98 atoms): 234 s on 16 vCPUs (AMD EPYC)."]}